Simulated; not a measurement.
{"formula": "CuPtS2", "space_group": "Pmna", "property": "relaxed structure and formation energy", "method": {"name": "r²SCAN", "program": "our DFT code", "known_error": "On compounds other than oxides and halides in our tests, it missed measured formation enthalpies by 0.06 eV per atom and volumes by 1.6% on average. Its competing phases and elements may have used any of our builds. Put on one zero, their energies agreed within 0.13 meV per atom in nine of ten, but about one magnetic run in fifty ended in another state."}, "notes": ["A learned potential took the relaxation's first steps, and DFT finished it. No distortion of lower symmetry was looked for, except any that an order of spins or orbitals brings, so the crystal may be unstable against one.", "The values with spin–orbit coupling rest on a further run, with no atom moved. All the others leave it out. In our tests on six compounds, our DFT code and VASP differed by 0.01 eV per atom on average in the coupling's effect on the formation energy.", "The hull is built from a list of measured and predicted phases of these elements, in the same method. Most of those were relaxed by a learned potential and then loosely by DFT, which in a few left the potential's cell as it was.", "In our tests the cohesive energies of 22 transition metals missed by 0.4 eV per atom on average, and a compound carries its elements' errors in proportion.", "The states at the Fermi level are averaged over about 0.1 eV.", "The formation energy is relative to fcc Cu, fcc Pt and orthorhombic S₈.", "Our list of phases has no other structure of this formula, so none was compared."], "structure": {"cell": {"a": 6.089, "b": 4.822, "c": 4.979}, "sites": [["Cu", "2a", 0, 0, 0], ["Pt", "2c", 0.5, 0.5, 0], ["S", "4g", 0.25, 0.2448, 0.25]], "relaxed_in": "r²SCAN", "before_relaxation": {"source": "a calculated one, made by putting other elements into a structure from the Materials Project or the Crystallography Open Database and relaxing it with the learned potential PET-OMat", "space_group": "Pmna", "cell": {"a": 6.077, "b": 4.924, "c": 5.005}, "sites": [["Cu", "2a", 0, 0, 0], ["Pt", "2c", 0.5, 0.5, 0], ["S", "4g", 0.25, 0.247, 0.25]]}}, "values": {"formation_energy_eV_per_atom": -0.386, "energy_above_hull_meV_per_atom": 34, "cohesive_energy_eV_per_atom": 4.26, "band_gap_eV": 0.0, "states_at_fermi_level_per_eV_per_atom": 0.3, "unenhanced_sommerfeld_coefficient_mJ_per_K2_per_mol_of_atoms": 0.7, "density_g_per_cm3": 7.33, "volume_Å3_per_atom": 18.27, "magnetic_order": "none", "formation_energy_with_spin_orbit_eV_per_atom": -0.37, "band_gap_with_spin_orbit_eV": 0.0, "states_at_fermi_level_with_spin_orbit_per_eV_per_atom": 0.31, "dimensions_of_bonding": 3, "is_polar": false, "nearest_neighbours_Å": {"Cu–S": 2.29, "Pt–S": 2.32}, "neighbours": {"Cu": "4 S at 2.29 Å [CuS₄ square, angles 83 to 97°]", "Pt": "4 S at 2.32 Å [PtS₄ square, angles 82 to 98°]", "S": "2 Cu at 2.29 Å and 2 Pt at 2.32 Å"}, "shortest_distances_of_other_pairs_Å": {"Cu–Pt": 3.47, "Cu–Cu": 3.93, "Pt–Pt": 3.93}, "lowest_mixture_of_other_formulas": [{"formula": "PtS", "space_group": "P4_2/mmc", "share_of_atoms": 0.5, "formation_energy_eV_per_atom": -0.546, "structure_is_from": "the Materials Project"}, {"formula": "CuS", "space_group": "R-3m", "share_of_atoms": 0.5, "formation_energy_eV_per_atom": -0.293, "structure_is_from": "our own calculations"}], "energy_above_that_mixture_meV_per_atom": 34}, "notes_on_the_results": {"notes": ["Through its 4 S, Cu shares edges with 2 Pt, and corners with 4 Cu (Cu–S–Cu 118°) and 4 Pt. Through its 4 S, Pt shares edges with 2 Cu, and corners with 4 Cu and 4 Pt (Pt–S–Pt 116°).", "The CuS in the mixture lies 8 meV per atom below a measured form, which is in space group P6_3/mmc (COD 9009723).", "No lower state came from starting with parallel or opposed spins.", "Its electrons could fill whole bands, but these overlap the next by at least 1.53 eV."]}, "run_times": {"relaxation_and_ground_state": ["The learned potential PET-MAD, first guess at the structure, which DFT may not use (8 atoms): 14 s on 4 vCPUs (AMD EPYC).", "Our DFT code, r²SCAN single point, 14 runs: from 4 s (8 atoms, 216 k-points, light settings) to 45 s (16 atoms, 5×5×5 k-mesh, spin-polarised, light settings) on 4 vCPUs, summing to 4.2 min.", "Our DFT code, r²SCAN relaxation (8 atoms, 240 k-points, 5 steps): 13 s on 4 vCPUs (AMD EPYC 9R45).", "Our DFT code, r²SCAN single point with band energies (8 atoms, 300 k-points, bands at 270 k-points): 19 s on 4 vCPUs (Intel Xeon 6975P-C).", "Our DFT code, r²SCAN single point with density of states (8 atoms, 180 k-points, 1,440-point k-mesh for the density of states): 33 s on 4 vCPUs (Intel Xeon Platinum 8488C).", "Our DFT code, r²SCAN+SOC single point with density of states (8 atoms, 180 k-points, 1,440-point k-mesh for the density of states): 61 s on 4 vCPUs (AMD EPYC 9R45).", "Together these used 26 vCPU-minutes."]}}